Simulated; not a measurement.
{"formula": "CsCo2Se3", "space_group": "Cmcm", "property": "magnetic ground state among collinear orders", "method": {"name": "r²SCAN+rVV10", "program": "dft", "known_error": "On metals of V to Ni other than oxides and halides in our tests, it told rightly whether a magnet has a net moment or is an antiferromagnet in 82 of 96, made strong magnets' net moments 14% too large on average, and gave moments to 13 of 22 that have no magnetic order. Its competing phases and elements may have used any of our builds. Put on one zero, their energies agreed within 0.13 meV per atom in nine of ten, but about one magnetic run in fifty ended in another state."}, "notes": ["The moments are spins alone, and a site's is that within a sphere whose radius is about 0.4 of its atom's shortest bond.", "A label such as Se2 counts that element's sites, in the structure's order.", "Plain r²SCAN's moments in the antiferromagnetic metals that we tested were about right where the measured ones are large, but 1 to 2 μB too high where those are about 2 μB or less. Plain r²SCAN also gives moments, small or large, to many metals that have no magnetic order."], "caution": "Some of these results are doubtful; see the notes after them.", "structure": {"cell": {"a": 9.906, "b": 11.758, "c": 5.448}, "sites": [["Cs", "4c", 0, 0.1605, 0.25], ["Co", "8e", 0.3604, 0, 0], ["Se", "4c", 0, 0.6169, 0.25], ["Se", "8g", 0.2339, 0.8822, 0.25]], "relaxed_in": "r²SCAN+rVV10", "starting_structure": "a calculated one from the Open Quantum Materials Database"}, "values": {"magnetic_order": "antiferromagnetic", "kind_of_order_is_decided_in_this_method": true, "net_moment_μB_per_formula_unit": 0.0, "site_moments_μB": {"Co": [2.16, -2.16], "Se2": [0.24, -0.24]}, "list_of_orders": [{"order": "the ground state's order (spins opposed in all of the Co–Co pairs at 2.67 Å, none at 2.74 Å and all at 6.24 Å)", "energy_meV_per_magnetic_atom": -86}, {"order": "spins opposed in all of the Co–Co pairs at 2.67 Å, none at 2.74 Å and half at 6.24 Å", "energy_meV_per_magnetic_atom": -78}, {"order": "spins opposed in all of the Co–Co pairs at 2.67 Å, none at 2.74 Å and none at 6.24 Å", "energy_meV_per_magnetic_atom": -76}, {"order": "spins opposed in half of the Co–Co pairs at 2.67 Å, half at 2.74 Å and half at 6.24 Å", "energy_meV_per_magnetic_atom": -54}, {"order": "parallel spins", "energy_meV_per_magnetic_atom": 0}]}, "ground_state": {"method": "r²SCAN+rVV10", "program": "dft", "energy_above_hull_meV_per_atom": 37}, "notes_on_the_results": {"notes": ["By their coarse meshes of k-points, the list's energies can be several meV off.", "Spins are parallel out to 2.72 Å, and opposed in all of the Co–Co pairs at 2.77 Å and in all at 3.88 Å. The spins form alternating (100) layers, 2.2 to 2.8 Å apart.", "This is the lowest state found from 20 collinear starts. The list's distances and energies, per Co, are from rougher runs with fewer k-points, on the structure relaxed from parallel spins. With the two compared states relaxed and with the full k-points, this state lies 104 meV per Co below parallel spins. The list leaves out further states, from −53 up.", "The ground state's bands, in r²SCAN+rVV10, touch or overlap only slightly, and that functional can close a real gap."]}}